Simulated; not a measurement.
{"property": "adsorption energy", "adsorbate": "AlMe2Cl", "adsorbate_name": "chlorodimethylaluminium", "adsorbate_formula": "C2H6AlCl", "surface": "bare amorphous Al₂O₃", "series": ["Adsorption of the methylaluminium chlorides on bare amorphous Al₂O₃, changing the number of Cl", "Adsorption of compounds of Al on bare amorphous Al₂O₃, changing the ligands", "Adsorption of AlMe2Cl on bare Al₂O₃, changing its form and face", "Adsorption of AlMe2Cl on amorphous Al₂O₃, changing how the surface is ended"], "definition": "The energy of the slab with one adsorbate, less those of the relaxed clean slab and the free adsorbate, so that a negative one means binding. It has no zero-point, thermal or spin–orbit term.", "method": "Plane-wave PAW DFT, with a dipole correction and Gaussian smearing of 0.01 eV, extrapolated to none. r²SCAN+rVV10 relaxed the slabs at a cutoff of 570 eV with the Γ point. rev-vdW-DF2, RPBE-D3, HSE06-D3 and ωB97M-V are self-consistent single points on those structures, at 510 eV (570 for ωB97M-V). D3 is the dftd3 library's, with zero damping for RPBE and Becke–Johnson damping for HSE06. The free adsorbate is in a box, at Γ, relaxed from a conformer that the learned potential OrbMol chose. The DFT code's cutoffs are the middle of a smooth edge, and its single points have its search for lower electronic states. The slab's runs have no spin, and that with the adsorbate was tested for a magnetic state.", "slab": "The slab was cut from a glass that the learned potential PET-MAD-S 1.6 quenched from the melt, and that r²SCAN+rVV10 relaxed to zero stress. Its lower part is held, and carries three split water molecules. That potential placed the water, and annealed the slab, and r²SCAN+rVV10 then chose among several forms. Its cell has 36 Al, 57 O and 6 H, and one adsorbate on one side, which is 0.90 per nm².", "search": "The learned potential PET-MAD with D3 and another learned potential proposed poses from 240 starts and 48 further moves. DFT took a few steps in 12 trials, and went on to relax 5. The search was for the whole molecule, and didn't look for its reactions, whose products may lie much lower. Starts were put in contact, so a barrier may lie between the gas and a structure here.", "known_errors": "Against 25 measured energies of small molecules on bare MgO, TiO₂ and ZnO, r²SCAN+rVV10 passed our check. It missed them by 0.12 eV on average (20% of their mean), always binding too strongly, and changes between like cases by 0.08 eV (23%). The other methods' errors in the energies were 9% in rev-vdW-DF2, 17% in RPBE-D3, 24% in HSE06-D3 and 19% in ωB97M-V. None of those adsorbates had Al or Cl, so this case counts as unchecked. In 76 adsorptions of molecules on silicon and, less often, its oxide and nitride, mostly weak ones, the mean differences from our values corrected to CCSD(T) were 8% (0.05 eV) for r²SCAN+rVV10, 10% for rev-vdW-DF2, 12% for ωB97M-V, 15% for RPBE-D3 and 17% for HSE06-D3. In 70 random cases, two searches that were at least as thorough as this one differed by over 0.05 eV in five (by up to 1.2 eV, or about 50%), and in a sixth only one of them found a minimum with the molecule whole. So a lower structure is missed in a few per cent or more. In 25 cases, 1.3 to 2 times the area moved the energy by 0.02 eV on average (1%), and 0.19 at most. In 27 cases on nine crystalline faces, a slab half as thick again moved it by 0.01 eV on average (1%) and 0.08 at most, but on rutile TiO₂(110) the thickness moved it by up to 0.3 eV (12%). ", "notes": ["This is one patch of 1.1 nm² of one glass, whose sites differ from each other and from other patches'.", "The energies count from a single molecule, but its vapour can be largely dimers or larger clusters, from which it would bind less strongly."], "adsorption_energy_eV": {"r²SCAN+rVV10": -2.85, "rev-vdW-DF2": -2.57, "RPBE-D3": -2.46, "HSE06-D3": -2.95, "ωB97M-V": -2.81}, "agreement": "The 5 functionals agree on the sign. They span 0.49 eV, or 17% of r²SCAN+rVV10's value.", "the_same_from_half_of_[AlMe2Cl]2_eV": {"r²SCAN+rVV10": -2.13, "rev-vdW-DF2": -1.93, "RPBE-D3": -1.89, "HSE06-D3": -2.24, "ωB97M-V": -2.12}, "lower_product_from_another_start": {"about": "So in r²SCAN+rVV10 the whole adsorbate is at best metastable. The barrier to this wasn't calculated and may be high, and other products may lie lower.", "binding": "It is split into C2H6Al (bonded to the surface's Al and O) and Cl (bonded to the surface's Al). Within the adsorbate 1 Al–Cl bond opened. Within the slab 1 Al–O bond formed.", "energy_from_the_same_zero_eV": {"r²SCAN+rVV10": -3.29, "rev-vdW-DF2": -2.94, "RPBE-D3": -2.75, "HSE06-D3": -3.37, "ωB97M-V": -3.24}}, "log10_of_the_desorption_rate_per_s": {"about": "Only an estimate, which takes the binding energy for the barrier. Its prefactor of 1e16 per second is assumed, and could be off by two or three powers of ten. Each 0.1 eV of error in the energy is about another, and r²SCAN+rVV10 mostly binds too strongly, so the true rate is probably higher, and may lie outside the range. A reaction may come first.", "150 °C": {"r²SCAN+rVV10": -18, "range_over_the_functionals": [-19, -13]}, "300 °C": {"r²SCAN+rVV10": -9, "range_over_the_functionals": [-10, -6]}}, "in_r²SCAN+rVV10": {"geometry": {"about": "A bond here is a distance within 0.4 Å of the sum of two covalent radii, or 0.3 Å with H.", "binding": "Its Al is bonded to 1 O of the surface; its Cl is bonded to 1 Al of the surface.", "bonds_to_the_surface": {"adsorbate Al (which had bonds to 2 C and 1 Cl) to surface O (which had bonds to 2 Al)": {"ang": [1.81], "bond_index_ICOBI": [0.5]}, "adsorbate Cl (which had bonds to 1 Al) to surface Al (which had bonds to 3 O)": {"ang": [2.25], "bond_index_ICOBI": [0.6]}}, "height_of_its_lowest_Al_over_the_outermost_O_ang": 1.76, "its_most_changed_bonds_free_and_adsorbed_ang": {"Al–Cl": [[2.112, 2.411]], "Al–C": [[1.937, 1.952], [1.937, 1.942]]}, "angles_free_and_adsorbed_deg": {"at its bonded Al": [[116.4, 116.5, 127.1], [105.8, 110.8, 126.2]]}, "largest_move_in_the_slab_but_for_H_ang": {"Al": 0.37}, "shortest_distance_to_its_periodic_images_ang": 5.89}, "parts_of_the_energy_eV": {"straining_the_slab": 0.67, "straining_the_adsorbate": 0.82, "between_its_periodic_images_without_the_slab": -0.01, "joining_the_two_in_those_shapes": -4.33}, "rVV10's_term_within_the_whole_eV": -0.27, "bader_charges_e": {"net_on_the_adsorbate's_atoms": 0.02, "at_its_closest_bonds_before_and_after": {"adsorbate Al (which had bonds to 2 C and 1 Cl)": [2.36, 2.42], "surface O (which had bonds to 2 Al)": [-1.68, -1.73], "adsorbate Cl (which had bonds to 1 Al)": [-0.85, -0.86], "surface Al (which had bonds to 3 O)": [2.54, 2.56]}}, "dipole_of_the_free_adsorbate_debye": 2.09, "shift_of_the_vacuum_level_on_adsorption_eV": -0.02, "other_relaxed_structures": [{"binding": "Its Al is bonded to 1 O of the surface; 1 of its C is bonded to 1 Al of the surface.", "closest_bonds": ["adsorbate Al (which had bonds to 2 C and 1 Cl) to surface O (which had bonds to 2 Al), 1.78 Å", "adsorbate C (which had bonds to 1 Al and 3 H) to surface Al (which had bonds to 3 O), 2.08 Å"], "energy_from_the_same_zero_eV": -2.63}], "structure": {"about": "In Å, from the slab's nearest atom, with z along the outward normal.", "cell_ang": [[10.363, 0.0, 0.0], [-0.074, 10.699, 0.0], [0.0, 0.0, 31.0]], "adsorbate": ["Al -0.34 0.21 1.76", "C -1.46 -1.27 2.36", "H -0.97 -2.24 2.21", "H -2.42 -1.31 1.82", "H -1.72 -1.20 3.42", "C -0.53 2.08 2.28", "H -0.42 2.24 3.36", "H -1.53 2.45 2.01", "H 0.20 2.72 1.78", "Cl 2.00 -0.31 2.05"], "nearest_atoms_of_the_slab": ["O 0.00 0.00 0.00", "Al 1.76 0.05 -0.16", "O -0.06 -2.57 -0.65", "Al -1.07 -1.13 -0.99", "O -2.67 -2.17 -1.17", "O 2.72 1.33 -0.68", "O -2.31 0.25 -1.20", "O 2.32 -1.27 -1.21", "O -0.14 4.85 -0.89", "O -2.48 3.03 -1.47", "Al -3.65 -0.76 -1.70"]}}, "orbital_levels_from_the_vacuum_eV": {"about": "A thin slab's edges differ from a thick crystal's, and may be those of either face. An empty level within 1.2 eV of the vacuum is left out.", "r²SCAN+rVV10": {"clean_slab_over_the_whole_zone": {"highest_filled": -7.2, "lowest_empty": -2.87}, "free_adsorbate": {"highest_filled": -6.88}, "with_the_adsorbate_on_the_mesh": {"highest_filled": -6.71, "lowest_empty": -2.86, "shares_of_those_on_the_adsorbate": [0.95, 0.02]}}, "HSE06": {"clean_slab_over_the_whole_zone": {"highest_filled": -8.03, "lowest_empty": -2.64}, "free_adsorbate": {"highest_filled": -7.51}, "with_the_adsorbate_on_the_mesh": {"highest_filled": -7.34, "lowest_empty": -2.63, "shares_of_those_on_the_adsorbate": [0.96, 0.02]}}}, "runs_below": "They are those on the slab with its adsorbate, and any that ran out of memory. The references' had like inputs, and are left out with their warnings. The first steps were stopped after six on purpose, which the DFT code can call a failure.", "run_times": ["relaxations with a learned potential, and not DFT (109 atoms): 44 s on one shared H100.", "search for poses with the learned potential PET-MAD-S 1.6.0 and D3 (109 atoms): 2,050 s on 16 vCPUs (AMD EPYC).", "r²SCAN+rVV10 first steps from several poses in the DFT code, 4 runs (109 atoms): 131 to 293 s each on 8 vCPUs (AMD EPYC).", "r²SCAN+rVV10 relaxation, 4 runs (109 atoms): 33 to 154 s each on 8 vCPUs (AMD EPYC).", "r²SCAN+rVV10 single point, 3 runs (109 atoms): 63 to 208 s each on 8 vCPUs (AMD EPYC).", "rev-vdW-DF2 and RPBE single points, 2 runs (109 atoms): 42 to 52 s each on 8 vCPUs (AMD EPYC).", "HSE06 single point, 2 runs (109 atoms): 12 to 19 s each on one H200.", "ωB97M-V single point, 2 runs (109 atoms): 17 to 19 s each on one H200.", "run in the DFT code that needed more memory: 62 s on 8 vCPUs (AMD EPYC)."]}